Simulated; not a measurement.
{"formula": "Cu2ZrTe2Se", "space_group": "C2/m", "property": "plasma frequency and Fermi velocity", "method": {"name": "r²SCAN", "program": "The DFT code and BoltzTraP2 26.3.1", "known_error": "In our tests on 28 metals, its plasma frequencies missed the measured ones by 13% in the median and were mostly too high, most of all in the magnets Fe and FeSn, at 1.7 and 2.6 times the measured."}, "notes": ["BoltzTraP2 interpolated the bands from 557 irreducible k-points. The sums over the Fermi surface are at 300 K, without spin–orbit coupling. The plasma frequency is Drude's, unscreened. All electrons are taken to have one mean free path λ, which isn't calculated. Correlations that make electrons heavier are left out.", "The remaining notes are on the crystal's structure and ground state.", "r²SCAN puts Cu's and Ag's filled d levels too high, so such a compound's gap is typically 0.6 to 1.1 eV too narrow, and can close."], "caution": "Some of these results are doubtful; see the notes after them.", "structure": {"cell": {"a": 20.601, "b": 4.03, "c": 7.266, "beta": 102.05}, "sites": [["Cu", "4i", 0.0516, 0, 0.1434], ["Cu", "4i", 0.2853, 0, 0.5801], ["Zr", "4i", 0.3559, 0, 0.9633], ["Te", "4i", 0.0716, 0, 0.7989], ["Te", "4i", 0.2503, 0, 0.2186], ["Se", "4i", 0.4065, 0, 0.6735]], "relaxed_in": "r²SCAN", "starting_structure": "a calculated one from the Open Quantum Materials Database"}, "values": {"plasma_frequency_eV": 0.41, "rms_fermi_velocity_1e5_m_per_s": 2.52, "resistivity_times_mean_free_path_1e-16_ohm_m2": 839, "lowest_plasma_frequency_eV": 0.18, "highest_plasma_frequency_eV": 0.63, "resistivity_times_mean_free_path_along_best_axis_1e-16_ohm_m2": 389, "resistivity_times_mean_free_path_along_worst_axis_1e-16_ohm_m2": null}, "ground_state": {"method": "r²SCAN", "program": "dft", "energy_above_hull_meV_per_atom": 21, "magnetic_order": "none"}, "notes_on_the_results": {"notes": ["The plasma frequency is 0.63 eV along b, 0.27 at 5° from the normal to the ab plane and 0.18 at 5° from a, with a root mean square of 0.41. On their own k-mesh, these sums have 0.024 states per eV and atom at the Fermi level.", "The resistivity times λ is 389 × 10⁻¹⁶ Ω m² along b, 1500 normal to the ab plane and 3100 along a, with a harmonic mean of 839. A product of over 999 isn't given as a value, since it is only rough, and the k-mesh's noise can make it far too low.", "A plasma frequency under 0.2 eV may be mostly the k-mesh's noise.", "In this method it has few carriers, whose number rests on a slight overlap of the bands, so these figures are only rough."]}, "run_times": {"this_property": ["r²SCAN single point with band energies, 5 runs (12 atoms, 160 k-points): from 18 s (bands at 86 k-points) to 35 s (bands at 557 k-points) on 16 vCPUs (AMD EPYC), summing to 2.2 min.", "BoltzTraP2, band interpolation and Boltzmann transport, 3 runs (12 atoms): from 2 s (3 bands, 86 irreducible k-points) to 3 s (4 bands, 557 irreducible k-points) on 4 vCPUs (AMD EPYC), summing to 8 s.", "Together these used 36 vCPU-minutes."]}}